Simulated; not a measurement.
{"formula": "Mn2SnO4", "space_group": "Pbam", "property": "orbital make-up of the electronic states", "method": {"name": "r²SCAN+U (U = 1.7 eV on Mn), with Löwdin's projections of the states", "program": "our DFT code", "known_error": "In our tests on eleven compounds of Cr to Ni, VASP's U, which acts on other orbitals than our DFT code's, gave the d states 1 to 9 points more of the valence edge, in one made the lowest empty state another band's, and moved the d states' centre up by up to 0.4 eV and the anion's p down by up to 0.6 in the five where those were compared, while another choice of orbitals often changes a share by 10 to 60% of itself."}, "notes": ["Our DFT code projects the states on free atoms' orbitals, made orthogonal by Löwdin's method, and our own script averages over energy, so counts and shares are approximate.", "A shell's centre is the mean energy of the middle 80% of its filled states, over all its element's atoms, and its marks are the means around their 10% and 90% points. Its count includes its share of the bonds, so a formally empty shell has one too.", "What a shell has below the lowest energy that is counted, as in the 2s bands of N, O and F, is left out, so its count can be short.", "Energies are from the valence-band top, and states are counted down to −12 eV, or −17 for Sn 5s. A shell may have gaps between its marks, so its centre is a mean and needn't be a level. Weight in a distant band can pull a mark far out, and the centre too.", "The U lowers the filled states of the shell that it acts on and raises the empty ones, so these figures depend on its size.", "The shares of the highest filled and the lowest empty state are means over any states that are degenerate with them. Those within 0.3 eV can differ, since a flatter band nearby can outweigh that state.", "These states are calculated without spin–orbit coupling, which would split Sn 5p.", "The remaining notes are on the crystal's structure and ground state.", "In our tests on oxides of divalent Mn or Ni, the gap in r²SCAN with a U was mostly too narrow, by up to 1.8 eV.", "r²SCAN+U can choose the wrong magnetic order, or give one to a crystal that really has none."], "caution": "Some of these results are doubtful; see the notes after them.", "values": {"filled_shells": {"Mn 3d": {"electrons_per_atom": 5.2, "centre_eV": -3.05, "lower_mark_eV": -5.3, "upper_mark_eV": -1.2}, "Sn 5s": {"electrons_per_atom": 0.6, "centre_eV": -7.83, "lower_mark_eV": -8.3, "upper_mark_eV": -5.7}, "Sn 5p": {"electrons_per_atom": 0.9, "centre_eV": -5.47, "lower_mark_eV": -6.5, "upper_mark_eV": -3.1}, "O 2p": {"electrons_per_atom": 5.2, "centre_eV": -4.04, "lower_mark_eV": -6.6, "upper_mark_eV": -1.7}}, "shares_within_0.3_eV_of_the_valence_band_top_percent": {"O 2p": 55, "Mn 3d": 43, "Sn 5p": 1, "the rest": 2}, "shares_within_0.3_eV_of_the_conduction_band_bottom_percent": {"Sn 5s": 21, "O 2p": 11, "Mn 3d": 2, "Sn 5p": 1, "the rest": 66}, "shares_of_the_highest_filled_state_percent": {"O 2p": 56, "Mn 3d": 43, "the rest": 1}, "shares_of_the_lowest_empty_state_percent": {"Sn 5s": 21, "O 2p": 7, "Mn 3d": 2, "the rest": 71}}, "structure": {"cell": {"a": 5.352, "b": 9.669, "c": 3.121}, "sites": [["Mn", "4g", 0.0553, 0.3209, 0], ["Sn", "2b", 0, 0, 0.5], ["O", "4g", 0.2452, 0.0431, 0], ["O", "4h", 0.1485, 0.8039, 0.5]], "relaxed_in": "r²SCAN+U (U = 1.7 eV on Mn)", "starting_structure": "a calculated one from the Alexandria database"}, "ground_state": {"method": "r²SCAN+U", "program": "our DFT code", "energy_above_hull_meV_per_atom": 8, "magnetic_order": "antiferromagnetic"}, "notes_on_the_results": {"notes": ["The rest of the states lies in shells that aren't named, such as most elements' outer s, or in no orbital, as between the atoms. At the conduction-band bottom it is so large that the named shells are a poor description. Most metals' empty p shells aren't projected on, so their neighbours' counts and shares take in part of that weight.", "The remaining notes are on the crystal's structure and ground state.", "The crystal lies 8 meV per atom above another structure of this formula, one from the Materials Project in space group Imma.", "In rougher runs, whose k-points may differ, another magnetic order lies only 1.7 meV per Mn above the one that is given, and has a gap in r²SCAN+U that is about 0.8 eV wider."]}, "run_times": {"this_property": ["Our DFT code, r²SCAN+U single point with density of states (28 atoms, 60 k-points, 594-point k-mesh for the density of states, spin-polarised): 1.8 min on 16 vCPUs (Intel Xeon)."]}}